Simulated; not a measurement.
{"material": "amorphous Ge₁₂Sb₁₁Te₇₂Se₅", "nominal_atomic_percent": {"Ge": 12.0, "Sb": 11.0, "Se": 5.0, "Te": 72.0}, "how_its_cells_were_made": "A learned potential (a NEP) cooled 6 melts of about 100 atoms (starting temperature 1200 K) at 0.7 K/ps, under 0.3 GPa, and another, PET-MAD, annealed them. VASP, in r²SCAN+rVV10 without spin, then relaxed each glass's atoms and volume at 0 K. The melts were cooled under a load, which was chosen to bring six trial glasses near their measured densities. So fast a quench leaves more disorder than a real glass has, and the composition may really crystallise or unmix.", "cell": "Number 6 of 6. One cell's values scatter about the glass's.", "atoms_in_the_cell": {"Ge": 12, "Sb": 12, "Se": 5, "Te": 73}, "structure": {"method": "A learned potential's quench, last relaxed in r²SCAN+rVV10 by our DFT code.", "cubic_cell_side_angstrom": 15.218, "positions_angstrom": {"Ge": [[9.45, 3.82, 9.44], [1.07, 5.21, 2.41], [4.44, 9.88, 3.07], [12.19, 3.81, 14.78], [10.65, 10.3, 11.88], [4.85, 9.29, 7.7], [5.3, 4.37, 14.02], [4.8, 8.72, 11.92], [4.22, 13.33, 13.53], [1.98, 4.0, 13.88], [3.28, 0.99, 6.19], [8.43, 6.95, 6.96]], "Sb": [[7.12, 0.91, 7.19], [14.78, 1.92, 8.09], [3.64, 13.71, 2.6], [9.97, 12.81, 14.49], [7.75, 7.96, 3.11], [12.51, 10.59, 6.97], [11.9, 6.93, 1.95], [11.24, 7.38, 9.71], [11.2, 0.84, 7.7], [3.99, 2.73, 2.25], [1.59, 10.03, 5.31], [3.82, 12.28, 9.84]], "Se": [[8.79, 6.33, 9.35], [13.33, 5.86, 0.04], [8.7, 11.24, 12.86], [13.42, 0.5, 6.37], [3.75, 8.59, 4.96]], "Te": [[1.24, 2.55, 5.59], [11.0, 7.77, 12.53], [5.94, 10.25, 10.14], [4.96, 12.85, 7.25], [14.43, 8.4, 8.17], [6.43, 3.73, 1.08], [10.04, 9.93, 9.36], [13.06, 14.87, 0.04], [13.01, 2.44, 3.32], [8.42, 0.18, 9.63], [1.12, 15.12, 11.89], [4.03, 15.22, 0.14], [15.04, 7.82, 5.1], [11.38, 14.35, 2.38], [8.34, 10.75, 2.33], [5.5, 11.38, 14.71], [1.26, 7.55, 1.16], [1.21, 4.57, 9.22], [0.98, 3.06, 0.93], [13.93, 2.21, 13.59], [14.07, 12.2, 5.22], [10.9, 9.06, 0.35], [1.12, 15.01, 3.01], [8.75, 14.02, 4.25], [10.89, 2.94, 1.64], [7.05, 2.41, 11.3], [3.38, 6.13, 14.44], [1.86, 12.43, 12.75], [2.6, 4.82, 6.78], [13.82, 4.63, 8.02], [8.49, 12.82, 8.35], [5.47, 8.13, 1.49], [9.01, 6.67, 0.93], [14.32, 9.92, 10.77], [5.31, 1.42, 4.58], [14.15, 4.89, 4.01], [14.37, 8.85, 2.48], [14.93, 8.68, 13.23], [6.23, 11.64, 3.88], [6.88, 5.18, 5.85], [12.46, 11.86, 2.9], [3.93, 1.33, 8.71], [0.3, 13.84, 0.6], [6.87, 7.99, 13.3], [10.79, 6.76, 5.81], [2.59, 13.61, 6.01], [9.28, 1.44, 5.23], [3.25, 9.84, 13.75], [12.1, 4.27, 10.73], [4.75, 6.68, 8.43], [7.39, 0.6, 13.74], [1.76, 9.76, 8.15], [11.16, 9.27, 4.73], [6.96, 5.4, 12.29], [10.04, 0.03, 13.04], [13.59, 10.39, 14.96], [5.36, 14.16, 11.36], [10.84, 3.63, 7.06], [3.27, 6.97, 10.75], [7.55, 13.61, 0.55], [15.08, 4.49, 12.41], [3.43, 5.17, 3.56], [12.36, 13.47, 9.82], [7.41, 9.3, 6.59], [1.74, 14.68, 9.23], [12.63, 12.14, 12.4], [14.64, 12.36, 8.68], [6.75, 3.56, 8.25], [10.35, 4.2, 13.0], [2.36, 11.17, 2.07], [10.32, 12.87, 6.32], [3.89, 2.54, 12.73], [12.55, 1.35, 10.32]]}}, "density": {"method": "The volume that VASP's r²SCAN+rVV10 gave after the learned potential's quench.", "known_error": "It was about 4% under the measured density in 32 chalcogenide glasses and films.", "g_per_cm3": 5.67}, "thermal_conductivity": {"method": "Calculated by the harmonic theory of Allen and Feldman, in r²SCAN+rVV10 without spin, by our plane-wave PAW DFT code. That relaxed the cell's atoms again at its volume, to 0.003 eV/Å, and found its force constants by perturbation theory, at 300 eV and Γ. They were interpolated to 4×4×4 wavevectors. The long-ranged forces of the Born charges are left out in this cell, where the filled and empty levels at that k-point, which may be a defect's, lie within 0.5 eV, and the levels there are smeared by 0.05 eV. A mode's diffusivity sums its couplings to the others by the heat flux, and we gave that sum's delta function a Gaussian's standard deviation of 0.26 meV, which is four spacings of the lower half of the modes. The modes have Bose–Einstein statistics, and the structure is frozen at every temperature. Anharmonicity, the long free paths of sound waves, any electrons' heat and a film's interfaces are left out.", "known_error": "It usually reads low, and it failed its check on changes. For about 35 chalcogenide glasses and films at room temperature, it gave a median of about 0.75 of the measured value, and 0.6 to 1.15 for eight in ten. Most bulk selenides read about 0.7, as did Ge₂Sb₂Te₅, the best-measured film, while one laboratory's films and two Te-rich glasses mostly read high. It followed the changes among bulk Ge–Ga–Se glasses, but among like tellurides it did worse than assuming none. Other temperatures are unchecked, and many such glasses soften or crystallise below 600 K.", "cautions": ["Some of these results are doubtful; see the notes after them."], "at_300_k_w_per_m_k": 0.146, "along_x_y_and_z_at_300_k_w_per_m_k": [0.136, 0.149, 0.153], "by_temperature_w_per_m_k": {"100 K": 0.139, "150 K": 0.143, "200 K": 0.145, "250 K": 0.146, "300 K": 0.146, "400 K": 0.146, "500 K": 0.147, "600 K": 0.147}, "notes_on_the_results": {"cautions": ["In this cell, some interpolated modes away from Γ are imaginary, and are left out."]}}, "run_times": ["r²SCAN+rVV10 relaxation, perturbation theory and Allen–Feldman sums in our DFT code (102 atoms): 3,419 s on 16 vCPUs (AMD EPYC)."]}